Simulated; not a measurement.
{"formula": "MnSi3P3", "space_group": "P2_1", "property": "electric field gradients and quadrupole couplings", "method": {"name": "r²SCAN", "program": "dft", "known_error": "In our tests on 74 crystals, none a known magnet or with a U, 83 quadrupole couplings lay typically 10% from the measured ones, but small ones can be far off, and in four salts with nearly degenerate d orbitals Fe's Mössbauer splittings were mostly 1.6 to 3 times too large."}, "notes": ["The gradients are for atoms at rest. Vzz is the tensor's principal value of largest size. A coupling is the size of eQVzz/h, for the isotope's tabulated quadrupole moment Q (Stone, IAEA, INDC(NDS)-0833, 2021). A site's number counts its element's sites in the structure's order.", "The gradients are those of the magnetic state, whose order, uneven filling of the orbitals or slight distortion can give a site a gradient or an asymmetry that the structure's symmetry forbids. Where it makes a site's atoms differ, the largest is given. An NQR line leaves out the hyperfine field of that order, which would split it.", "The remaining notes are on the crystal's structure and ground state.", "r²SCAN can give a metal moments that are too large, or that the real one lacks, and can choose the wrong order."], "caution": "Some of these results are doubtful; see the notes after them.", "values": {"sites": {"Mn1": {"Vzz_1e21_V_per_m2": 3.36, "asymmetry": 0.98, "isotope": "55Mn", "quadrupole_coupling_size_MHz": 26.8, "highest_NQR_line_MHz": 7.11}, "Mn2": {"Vzz_1e21_V_per_m2": 5.45, "asymmetry": 0.75, "Vzz_axis": "at 78° to its shortest bond (to P)", "isotope": "55Mn", "quadrupole_coupling_size_MHz": 43.5, "highest_NQR_line_MHz": 12.0}, "Si1": {"Vzz_1e21_V_per_m2": -0.85, "asymmetry": 0.45}, "Si2": {"Vzz_1e21_V_per_m2": -4.78, "asymmetry": 0.84}, "Si3": {"Vzz_1e21_V_per_m2": -5.13, "asymmetry": 0.16}, "Si4": {"Vzz_1e21_V_per_m2": -4.9, "asymmetry": 0.31}, "Si5": {"Vzz_1e21_V_per_m2": -4.48, "asymmetry": 0.24}, "Si6": {"Vzz_1e21_V_per_m2": -4.53, "asymmetry": 0.4}, "P1": {"Vzz_1e21_V_per_m2": -2.99, "asymmetry": 0.75}, "P2": {"Vzz_1e21_V_per_m2": -4.33, "asymmetry": 0.42}, "P3": {"Vzz_1e21_V_per_m2": -3.0, "asymmetry": 0.5}, "P4": {"Vzz_1e21_V_per_m2": -4.09, "asymmetry": 0.47}, "P5": {"Vzz_1e21_V_per_m2": -4.52, "asymmetry": 0.76}, "P6": {"Vzz_1e21_V_per_m2": -0.63, "asymmetry": 0.81}}}, "structure": {"cell": {"a": 6.053, "b": 5.821, "c": 13.038, "beta": 90.05}, "sites": [["Mn", "2a", 0.0015, 0, 0.1258], ["Mn", "2a", 0.4789, 0.5599, 0.3884], ["Si", "2a", 0.0634, 0.0221, 0.4314], ["Si", "2a", 0.0994, 0.8774, 0.9532], ["Si", "2a", 0.1715, -0.0014, 0.6796], ["Si", "2a", 0.3622, 0.4506, 0.9282], ["Si", "2a", 0.3718, 0.4662, 0.2183], ["Si", "2a", 0.4667, 0.4347, 0.6732], ["P", "2a", 0.0229, 0.6094, 0.1761], ["P", "2a", 0.1184, 0.6346, 0.4264], ["P", "2a", 0.1293, 0.6062, 0.7106], ["P", "2a", 0.3622, 0.0754, 0.1816], ["P", "2a", 0.404, 0.1836, 0.4459], ["P", "2a", 0.4466, 0.0577, 0.9291]], "relaxed_in": "r²SCAN", "starting_structure": "a guess, made by putting other elements into another crystal's structure, and relaxing or resizing it with learned potentials"}, "ground_state": {"method": "r²SCAN", "program": "dft", "energy_above_hull_meV_per_atom": 83, "magnetic_order": "ferromagnetic", "kind_of_order_is_decided_in_this_method": false}, "notes_on_the_results": {"notes": ["By Löwdin's projections, Mn1's d orbitals hold 5.77 electrons, and dxy + dx²−y² − (dxz + dyz)/2 − dz² is +0.15, with z along the axis of Vzz; Mn2's d orbitals hold 5.92 electrons, and dxy + dx²−y² − (dxz + dyz)/2 − dz² is +0.31, with z along the axis of Vzz. These counts move charge from anions to cations, so they compare only between sites with like neighbours, and to about 0.03 electron. A positive imbalance makes Vzz more positive, but uneven p orbitals, which aren't counted, often outweigh it.", "At Si1, Si2, Si3, Si4, Si5, Si6, P1, P2, P3, P4, P5 and P6, a coarser mesh of k-points may change the gradient by up to a quarter, or by 0.04 × 10²¹ V/m² where it is small.", "Where the asymmetry is near 1, Vzz's sign and axis say little.", "The remaining notes are on the crystal's structure and ground state.", "The magnetic order is undecided, since the lowest states are too close to rank with confidence."]}, "run_times": {"this_property": ["r²SCAN single point with electric field gradients, 2 runs (28 atoms, spin-polarised): 1.9 min (120 k-points) and 3.2 min (216 k-points) on 16 vCPUs (AMD EPYC).", "r²SCAN single point (28 atoms, 224 k-points, spin-polarised): 3.0 min on 16 vCPUs (AMD EPYC).", "Together these used 2.2 vCPU-hours."]}}